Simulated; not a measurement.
{"formula": "RuHCl6", "space_group": "C2/m", "property": "magnetic ordering temperature, exchange couplings and magnons", "method": {"name": "r²SCAN+rVV10 fit to collinear orders' energies, with a classical Monte Carlo", "program": "The DFT code and UppASD 6.0.2", "known_error": "On insulators in our tests, it came within a quarter of the measured ordering temperature for 8 of 17, and was mostly too high."}, "notes": ["The couplings are from the energies of collinear orders, with the relaxed crystal held. 18 runs were made, in cells of up to 32 atoms. The k-meshes have 27 to 60 points.", "The magnons are from linear spin-wave theory without anisotropy.", "The Curie–Weiss temperature is much rougher than an ordering temperature, and can have the wrong sign where couplings compete.", "A coupling's neighbours are the number of such pairs that an atom of its first site has, on average.", "With the same couplings, quantum spins S would have mean-field and Curie–Weiss temperatures (S + 1)/S times as large as these classical ones.", "The remaining notes are on the crystal's structure and ground state.", "Without a U, the gap in r²SCAN+rVV10 of a compound with moments on an open d shell can be several times too narrow.", "r²SCAN+rVV10 can choose the wrong magnetic order, or give one to a crystal that really has none."], "caution": "The crystal's structure or ground state is in some doubt; see the notes after the results.", "values": {"neel_temperature_K": 82, "mean_field_temperature_K": 113, "curie_weiss_temperature_K": -133, "model_keeps_the_order": true, "magnon_bandwidth_meV": 20, "fastest_magnon_speed_km_per_s": 13, "slowest_magnon_speed_km_per_s": 7.6, "mean_spins_with_what_they_induce_μB": {"Ru": 3.0}, "chief_couplings": [{"pair": "Ru–Ru", "distance_Å": 6.02, "neighbours": 2, "spins": "opposed", "J_meV": -1.64}, {"pair": "Ru–Ru", "distance_Å": 6.05, "neighbours": 4, "spins": "opposed", "J_meV": -5.43}, {"pair": "Ru–Ru", "distance_Å": 6.15, "neighbours": 2, "spins": "parallel", "J_meV": -0.31}, {"pair": "Ru–Ru", "distance_Å": 6.7, "neighbours": 2, "spins": "opposed", "J_meV": -3.35}, {"pair": "Ru–Ru", "distance_Å": 7.63, "neighbours": 4, "spins": "parallel", "J_meV": -0.5}]}, "structure": {"cell": {"a": 6.152, "b": 10.408, "c": 6.015, "beta": 113.14}, "sites": [["Ru", "2a", 0, 0, 0], ["H", "2c", 0, 0, 0.5], ["Cl", "4i", 0.2157, 0, 0.7473], ["Cl", "8j", 0.2429, 0.1542, 0.235]], "relaxed_in": "r²SCAN+rVV10", "starting_structure": "a calculated one from the Alexandria database"}, "ground_state": {"method": "r²SCAN+rVV10", "program": "dft", "energy_above_hull_meV_per_atom": 31, "magnetic_order": "antiferromagnetic"}, "notes_on_the_results": {"notes": ["They are fitted to E = −Σ J e·e over pairs of unit vectors, so a positive J favours parallel spins. There are 6 couplings, out to 9.3 Å, which take in those of longer bonds. Of the couplings, 1 is too small to tell from none, and taken as none. The fit misses the energies by 0.16 meV per spin, where those energies span 32 meV per spin.", "All of one atom's couplings add up to: Ru +29.1 meV. In such a sum each counts as positive where it favours this order. In the model, parallel spins lie 32 meV per spin above this order, with the structure held.", "In the model this order is stable against every small turn, so no spiral, canting or other order lies lower.", "The remaining notes are on the crystal's structure and ground state.", "The ground state leaves out spin–orbit coupling, which is strong on Ru, and can change or remove the moments, and with them the order and any gap."]}, "run_times": {"this_property": ["r²SCAN+rVV10 single point, 18 runs (spin-polarised): from 4 s (16 atoms, 60 k-points) to 39 s (32 atoms, 45 k-points) on 16 vCPUs, summing to 4.7 min.", "UppASD, classical Heisenberg Monte Carlo temperature scan with the model's ground state and spin waves (2 spins and 14 couplings per cell, supercells of some thousands of spins): 16 s on 16 vCPUs (Intel Xeon).", "Together these used 79 vCPU-minutes."]}}